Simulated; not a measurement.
{"material": "amorphous SiO₂/largely crystalline HfO₂ with an oxide layer of 50% Lu and 50% Pa", "family": "dipole layers between amorphous silica and largely crystalline hafnia", "design": {"dopant": "Lu", "codopant": "Pa", "share": 50}, "added_cations_1e14_per_cm2": {"Lu": 3.63, "Pa": 3.63}, "method": "Learned potentials made this structure. NEP89 quenched the two films, and PET-MAD relaxed them, and then, with every mass set to 25 u, melted the middle of the stack at 5000 K, held it at 3200 K for 4.5 ps, cooled it to 1400 K in 9 ps and then to 100 K, and relaxed it. r²SCAN at 500 eV (PAW, Γ point, dipole correction) then relaxed it for up to 12 steps, towards 0.12 eV/Å. Atoms tagged 0 stayed where the potentials put them, and those tagged 2 moved as one body. The undoped stacks' and crystalline oxides' values were calculated beforehand in the DFT code, with the same PAW files. A threshold shift is the vacuum step of a blank, which is the same stack with a layer of HfO₂, less this stack's.", "check_against_measurements": "This method missed its check: for six elements, differences between mean shifts were 0.32 V off, where 0.25 was allowed and predicting no change gives 0.44. That supports a large change's direction, and not its size. The other quantities are unchecked. No measured shift was compared for Lu. No measured shift was compared for Pa.", "limits": "There is no silicon channel, gate metal or fixed charge, and the layer was put at the interface by hand. The potentials have no explicit long-range electrostatics. PET-MAD's energies favour large dipoles more than r²SCAN's do, so it probably exaggerates differences between layers. The slab's free faces can set its gap. The melt's height is fixed by an assumed volume for each oxide, which the added thickness mostly repeats.", "note": "This is one small glass. Its step scatters from glass to glass by 0.6 to 1.2 V, depending on the layer, so only the mean of many is a prediction. A state's shares are as the DFT code divides it among the atoms, and another division would give other shares.", "zero_of_the_shifts": "The blank only adds HfO₂ to HfO₂, which should shift nothing, yet its vacuum step lies 0.26 ± 0.05 V from that of the stack with no layer, for an unknown cause. So the zero of these shifts is unsure by about that much, and those from the blank were mostly more negative than the measured ones.", "threshold_shift_of_all_cells_V": {"mean": 0.011, "standard_error": 0.061, "cells": 128, "mean_from_the_stack_with_no_layer": 0.276}, "r2SCAN": {"vacuum_step_hafnia_less_silica_eV": -3.029, "slab_gap_eV": 2.233, "highest_filled_state_shares": {"O": 0.9, "Si": 0.03, "Hf": 0.0, "Lu": 0.07, "Pa": 0.0}, "lowest_empty_state_shares": {"O": 0.19, "Si": 0.0, "Hf": 0.05, "Lu": 0.0, "Pa": 0.76}, "threshold_shift_V": 2.022, "largest_force_left_eV_per_angstrom": 0.101, "dopants": {"Lu": {"effective_coordination_number": 4.62, "oxygen_bond_angstrom": 2.173, "share_of_its_oxygens_on_Si": 0.56, "share_of_its_oxygens_on_Hf": 0.22}, "Pa": {"effective_coordination_number": 5.45, "oxygen_bond_angstrom": 2.171, "share_of_its_oxygens_on_Si": 0.05, "share_of_its_oxygens_on_Hf": 0.68}}, "Si_O_Si_bridges": 43, "oxygens_on_one_Si": 10, "O_O_bonds": 0}, "structure_from_the_learned_potentials": {"cell_angstrom": [10.5, 10.5, 30.0], "elements": "O Si O Si O O O O O O Si O Si O O O O Si O Si O O O Si O O Si O O O O Si Si Si O O Si O Si O O O O O O O Si Si Si O Si O Si Si O Si O O O O Si O Si Si O O O O O O Si O O Hf O O Hf Hf Hf Hf O Hf O O Hf O Hf Hf Hf Hf O Hf O O O Hf O O Hf Hf O O O O O O O O O O O Hf Hf O O O O O Hf O Hf Hf O Hf Hf O O O Hf O O O O O O O Hf O O O O O O O O O O O O Lu Pa O O O O O Lu O O Pa O O O O Pa Lu Lu Pa", "tags": "011100111010010010100100011001100000111000110001110100000111101111111011211212222112122221111221122112222122121211212221211211122221121111121211111111111111111111111111", "positions_angstrom": [[3.092, 1.121, 7.84], [1.308, 0.345, 13.014], [5.249, 5.878, 10.167], [6.836, 9.13, 11.362], [2.183, 6.984, 6.049], [3.866, 6.94, 8.09], [2.026, 2.112, 9.939], [0.414, 10.073, 11.903], [2.563, 1.025, 12.288], [9.058, 6.115, 8.758], [0.92, 9.149, 10.68], [5.565, 9.463, 7.682], [1.804, 0.98, 8.806], [0.011, 5.662, 10.663], [3.583, 2.873, 6.026], [0.832, 9.074, 6.688], [9.727, 2.964, 10.603], [8.568, 6.41, 7.248], [1.724, 10.04, 9.596], [7.041, 9.083, 8.243], [3.903, 4.361, 8.323], [1.896, 9.814, 14.125], [1.005, 6.893, 8.361], [4.42, 4.039, 6.809], [9.868, 6.897, 6.358], [1.944, 8.057, 11.28], [5.967, 1.462, 11.473], [9.535, 0.22, 5.679], [8.294, 2.97, 8.309], [9.593, 10.03, 15.322], [3.861, 6.574, 12.28], [8.001, 0.454, 6.212], [0.483, 0.132, 6.414], [3.167, 1.306, 6.235], [6.786, 10.088, 5.474], [8.024, 4.979, 6.625], [2.39, 6.556, 11.596], [6.177, 7.725, 11.861], [9.519, 4.481, 11.246], [7.524, 7.674, 7.49], [7.779, 2.079, 6.034], [0.487, 0.898, 7.861], [7.181, 8.869, 9.797], [9.694, 4.65, 12.835], [7.997, 10.326, 7.741], [5.934, 3.531, 7.016], [3.774, 6.914, 6.445], [8.195, 3.009, 9.936], [2.991, 2.228, 11.267], [5.772, 10.349, 11.388], [7.532, 3.424, 6.957], [1.557, 5.891, 12.827], [3.947, 5.738, 9.196], [5.308, 9.598, 6.085], [4.627, 8.132, 5.734], [0.841, 7.464, 6.837], [4.285, 0.281, 5.667], [7.128, 1.905, 10.387], [10.184, 8.271, 10.067], [8.068, 9.452, 12.296], [10.168, 0.992, 15.303], [4.343, 5.45, 5.981], [10.334, 6.758, 9.484], [5.415, 6.329, 11.742], [7.967, 4.497, 10.66], [9.895, 7.241, 13.664], [2.84, 3.589, 12.07], [2.651, 5.791, 10.183], [6.386, 1.961, 12.934], [1.712, 0.873, 5.603], [0.078, 5.822, 13.591], [0.406, 5.253, 15.084], [3.729, 3.114, 22.519], [5.442, 10.015, 16.584], [6.984, 7.261, 14.756], [8.93, 8.36, 24.474], [2.32, 9.92, 15.985], [10.227, 3.109, 24.102], [2.315, 8.361, 23.001], [4.979, 3.109, 24.103], [6.45, 10.109, 22.711], [3.805, 3.011, 20.387], [6.69, 10.365, 15.145], [8.979, 6.608, 22.516], [6.576, 1.43, 19.142], [8.93, 1.362, 24.473], [10.226, 6.608, 24.101], [10.228, 10.108, 24.102], [7.564, 1.359, 22.998], [1.473, 8.497, 18.889], [7.754, 10.094, 18.845], [3.804, 6.722, 20.374], [3.564, 6.247, 14.929], [8.979, 10.108, 22.516], [3.681, 8.362, 24.477], [6.872, 4.852, 18.856], [8.026, 6.634, 18.877], [3.68, 4.866, 24.478], [2.314, 4.862, 23.002], [9.23, 6.422, 20.464], [3.048, 4.855, 20.799], [0.871, 4.86, 24.524], [3.68, 1.362, 24.476], [8.93, 4.861, 24.474], [1.202, 6.611, 22.713], [7.788, 4.808, 20.827], [8.98, 3.11, 22.515], [6.123, 8.358, 24.522], [1.354, 8.323, 16.866], [6.452, 3.109, 22.713], [7.916, 3.052, 18.87], [4.978, 10.108, 24.103], [1.245, 1.363, 18.987], [2.531, 8.464, 20.812], [6.122, 1.359, 24.524], [2.642, 10.168, 18.698], [1.201, 3.11, 22.714], [1.201, 10.111, 22.714], [7.565, 4.859, 22.998], [7.858, 1.357, 20.834], [2.314, 1.361, 23.002], [6.552, 8.218, 19.209], [7.866, 8.321, 20.882], [7.564, 8.36, 22.999], [3.96, 10.146, 20.328], [2.856, 2.648, 18.601], [2.54, 1.353, 20.795], [3.729, 10.111, 22.518], [4.978, 6.609, 24.102], [6.45, 6.609, 22.711], [3.73, 6.612, 22.518], [10.373, 4.856, 20.437], [6.119, 1.654, 17.119], [0.872, 8.36, 24.526], [3.783, 0.869, 16.227], [5.105, 1.354, 20.578], [9.349, 3.16, 20.312], [5.55, 6.276, 19.506], [10.418, 8.014, 20.082], [0.872, 1.359, 24.526], [0.017, 2.842, 18.538], [6.122, 4.858, 24.524], [4.305, 5.213, 17.165], [0.922, 1.184, 16.439], [0.125, 10.172, 18.672], [9.128, 2.237, 15.579], [5.186, 3.482, 15.059], [2.822, 7.007, 18.667], [0.841, 5.366, 17.634], [3.906, 4.55, 13.512], [5.714, 6.323, 15.841], [5.332, 10.142, 18.724], [4.561, 2.043, 10.89], [3.96, 8.797, 16.002], [0.364, 1.375, 13.852], [10.457, 1.406, 20.613], [8.501, 8.702, 14.129], [6.164, 8.097, 17.247], [6.978, 4.988, 16.879], [2.166, 6.122, 16.444], [5.806, 5.228, 12.845], [2.397, 3.761, 15.931], [5.06, 8.447, 20.587], [5.36, 3.41, 19.116], [9.26, 10.063, 20.316], [6.986, 1.943, 14.894], [0.247, 3.539, 16.496], [4.18, 2.996, 16.827]]}, "structure_after_r2SCAN": {"cell_angstrom": [10.5, 10.5, 30.0], "elements": "O Si O Si O O O O O O Si O Si O O O O Si O Si O O O Si O O Si O O O O Si Si Si O O Si O Si O O O O O O O Si Si Si O Si O Si Si O Si O O O O Si O Si Si O O O O O O Si O O Hf O O Hf Hf Hf Hf O Hf O O Hf O Hf Hf Hf Hf O Hf O O O Hf O O Hf Hf O O O O O O O O O O O Hf Hf O O O O O Hf O Hf Hf O Hf Hf O O O Hf O O O O O O O Hf O O O O O O O O O O O O Lu Pa O O O O O Lu O O Pa O O O O Pa Lu Lu Pa", "tags": "011100111010010010100100011001100000111000110001110100000111101111111011211212222112122221111221122112222122121211212221211211122221121111121211111111111111111111111111", "positions_angstrom": [[3.092, 1.121, 7.84], [1.436, 0.279, 13.011], [5.271, 5.867, 10.151], [6.874, 9.116, 11.357], [2.183, 6.984, 6.049], [3.866, 6.94, 8.09], [2.054, 2.103, 9.945], [0.482, 10.019, 11.95], [2.664, 0.968, 12.258], [9.058, 6.115, 8.758], [0.963, 9.122, 10.686], [5.565, 9.463, 7.682], [1.804, 0.98, 8.806], [0.039, 5.621, 10.649], [3.583, 2.873, 6.026], [0.832, 9.074, 6.688], [9.78, 2.914, 10.57], [8.568, 6.41, 7.248], [1.721, 10.038, 9.598], [7.041, 9.083, 8.243], [3.903, 4.361, 8.323], [2.062, 9.758, 14.118], [1.005, 6.893, 8.361], [4.42, 4.039, 6.809], [9.868, 6.897, 6.358], [2.026, 8.055, 11.28], [6.01, 1.425, 11.461], [9.535, 0.22, 5.679], [8.294, 2.97, 8.309], [9.745, 9.929, 15.315], [3.928, 6.549, 12.275], [8.001, 0.454, 6.212], [0.483, 0.132, 6.414], [3.167, 1.306, 6.235], [6.786, 10.088, 5.474], [8.024, 4.979, 6.625], [2.454, 6.553, 11.598], [6.255, 7.692, 11.861], [9.579, 4.423, 11.226], [7.524, 7.674, 7.49], [7.779, 2.079, 6.034], [0.487, 0.898, 7.861], [7.204, 8.874, 9.796], [9.793, 4.56, 12.824], [7.997, 10.326, 7.741], [5.934, 3.531, 7.016], [3.774, 6.914, 6.445], [8.236, 2.967, 9.932], [3.043, 2.195, 11.245], [5.787, 10.315, 11.42], [7.532, 3.424, 6.957], [1.627, 5.875, 12.82], [3.947, 5.738, 9.196], [5.308, 9.598, 6.085], [4.627, 8.132, 5.734], [0.841, 7.464, 6.837], [4.285, 0.281, 5.667], [7.192, 1.848, 10.403], [10.219, 8.231, 10.119], [8.118, 9.462, 12.273], [10.31, 0.894, 15.312], [4.343, 5.45, 5.981], [10.342, 6.735, 9.485], [5.476, 6.309, 11.72], [8.011, 4.444, 10.688], [9.924, 7.136, 13.668], [2.866, 3.539, 12.075], [2.671, 5.766, 10.197], [6.414, 1.929, 12.933], [1.712, 0.873, 5.603], [0.161, 5.744, 13.573], [0.548, 5.162, 15.057], [3.886, 3.014, 22.508], [5.567, 9.938, 16.574], [7.083, 7.238, 14.748], [9.087, 8.26, 24.463], [2.466, 9.825, 15.98], [10.384, 3.009, 24.091], [2.472, 8.262, 22.99], [5.136, 3.01, 24.092], [6.607, 10.01, 22.701], [3.929, 2.909, 20.369], [6.821, 10.294, 15.138], [9.136, 6.509, 22.505], [6.688, 1.351, 19.13], [9.086, 1.262, 24.463], [10.383, 6.509, 24.091], [10.385, 10.008, 24.092], [7.721, 1.26, 22.987], [1.598, 8.401, 18.889], [7.875, 10.014, 18.843], [3.92, 6.616, 20.349], [3.677, 6.144, 14.916], [9.136, 10.008, 22.506], [3.838, 8.262, 24.466], [6.993, 4.765, 18.834], [8.151, 6.54, 18.872], [3.837, 4.766, 24.467], [2.471, 4.763, 22.991], [9.363, 6.33, 20.453], [3.181, 4.753, 20.807], [1.028, 4.76, 24.513], [3.837, 1.263, 24.465], [9.087, 4.761, 24.464], [1.358, 6.512, 22.702], [7.926, 4.722, 20.824], [9.137, 3.01, 22.504], [6.28, 8.259, 24.511], [1.51, 8.225, 16.874], [6.609, 3.009, 22.702], [8.032, 2.964, 18.873], [5.135, 10.009, 24.092], [1.373, 1.269, 18.967], [2.668, 8.366, 20.807], [6.279, 1.259, 24.514], [2.77, 10.06, 18.696], [1.358, 3.01, 22.704], [1.358, 10.012, 22.703], [7.722, 4.76, 22.987], [7.996, 1.249, 20.816], [2.47, 1.261, 22.991], [6.666, 8.108, 19.189], [7.997, 8.236, 20.866], [7.721, 8.26, 22.988], [4.092, 10.051, 20.313], [2.999, 2.527, 18.596], [2.67, 1.255, 20.795], [3.886, 10.011, 22.507], [5.134, 6.509, 24.091], [6.607, 6.509, 22.7], [3.887, 6.512, 22.507], [10.497, 4.76, 20.437], [6.234, 1.576, 17.105], [1.029, 8.26, 24.515], [3.91, 0.778, 16.279], [5.237, 1.266, 20.578], [9.486, 3.063, 20.295], [5.659, 6.183, 19.477], [10.539, 7.938, 20.105], [1.029, 1.259, 24.515], [0.141, 2.749, 18.539], [6.279, 4.758, 24.513], [4.379, 5.174, 17.13], [1.045, 1.07, 16.473], [0.252, 10.066, 18.703], [9.249, 2.126, 15.584], [5.279, 3.419, 15.066], [2.891, 6.871, 18.678], [0.922, 5.253, 17.605], [3.994, 4.477, 13.472], [5.808, 6.29, 15.792], [5.455, 10.061, 18.723], [4.619, 2.042, 10.878], [4.109, 8.701, 15.968], [0.525, 1.315, 13.89], [10.586, 1.299, 20.599], [8.575, 8.671, 14.084], [6.28, 8.015, 17.24], [7.028, 4.898, 16.874], [2.277, 6.02, 16.446], [5.869, 5.205, 12.833], [2.514, 3.658, 15.987], [5.182, 8.345, 20.566], [5.468, 3.322, 19.095], [9.365, 9.973, 20.294], [7.096, 1.876, 14.861], [0.361, 3.447, 16.469], [4.321, 2.922, 16.828]]}, "run_times": ["melt and quench of 2 cells with the learned potential PET-MAD, 64 runs (168 atoms): 2,762 to 5,632 s each on 4 vCPUs (AMD EPYC, Intel Xeon).", "r²SCAN relaxation, 128 runs (168 atoms): 359 to 2,607 s each on 16 vCPUs (AMD EPYC, Intel Xeon).", "HSE06 single point, 4 runs (168 atoms): 468 to 1,078 s each on 16 vCPUs (AMD EPYC, Intel Xeon)."]}